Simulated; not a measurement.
{"formula": "AlAsO3", "space_group": "R-3", "property": "spin–orbit splittings at the band edges", "method": {"name": "r²SCAN with spin–orbit coupling", "program": "dft", "known_error": "In our tests on 11 semiconductors with no atom heavier than tellurium, r²SCAN's split-off energies were typically 5% under the measured ones (in Carrier and Wei, arXiv:cond-mat/0403409), while its gaps are usually too narrow, and its spin splittings have had only one test against measurement (Sakano et al., arXiv:1205.3005)."}, "notes": ["The bands, and so the gap, were made self-consistent with spin–orbit coupling, with no atom moved.", "The crystal has an inversion, which with time reversal keeps every level twofold, so no band's spins are split.", "Coordinates of k are in the reciprocal axes of the conventional cell.", "The remaining notes are on the crystal's structure and ground state.", "The gap in r²SCAN+rVV10 is typically 20 to 30% too narrow, by our tests."], "structure": {"cell": {"a": 4.748, "c": 18.953}, "sites": [["Al", "6c", 0, 0, 0.1668], ["As", "6c", 0, 0, 0.4013], ["O", "18f", 0.0004, 0.3375, 0.5548]], "relaxed_in": "r²SCAN+rVV10", "starting_structure": "a calculated one from the Alexandria database"}, "values": {"r²SCAN_gap_without_the_coupling_eV": 4.29, "r²SCAN_gap_with_the_coupling_eV": 4.29, "valence_top_at": "Γ", "conduction_bottom_at": "near k = (0.32, 0.24, 0.41)", "valence_spin_splitting_meV": 0, "valence_spin_splitting_coefficient_α_eV_Å": 0, "conduction_spin_splitting_meV": 0, "conduction_spin_splitting_coefficient_α_eV_Å": 0}, "ground_state": {"method": "r²SCAN+rVV10", "program": "dft", "energy_above_hull_meV_per_atom": 1, "magnetic_order": "none"}, "notes_on_the_results": {"notes": ["Without the coupling, neither edge is a threefold level that lies clear of the other bands, so no split-off energy is given."]}, "run_times": {"this_property": ["r²SCAN single point, 2 runs (10 atoms): 5 s (81 k-points) and 9 s (320 k-points) on 4 vCPUs (AMD EPYC).", "r²SCAN single point with band energies, 3 runs (10 atoms, 81 k-points): from 7 s (bands at 33 k-points) to 11 s (bands at 99 k-points) on 4 vCPUs (AMD EPYC), summing to 25 s.", "r²SCAN+SOC single point with band energies (10 atoms, 81 k-points, with a search for the band edges over many further k-points): 6 s on 16 vCPUs (AMD EPYC).", "Together these used 4.2 vCPU-minutes."]}}